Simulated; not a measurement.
{"formula": "Sc4CoRh2Ga", "space_group": "R-3m", "property": "relaxed structure and formation energy", "method": {"name": "r²SCAN", "program": "dft", "known_error": "On magnetic metals in our tests, it missed measured formation enthalpies by 0.08 eV per atom and volumes by 2% on average. Its competing phases and elements may have used any of our builds. Put on one zero, their energies agreed within 0.13 meV per atom in nine of ten, but about one magnetic run in fifty ended in another state."}, "notes": ["A learned potential took the relaxation's first steps, and DFT finished it. No distortion of lower symmetry was looked for, except any that an order of spins or orbitals brings, so the crystal may be unstable against one.", "The hull is built from a list of measured and predicted phases of these elements, in the same method. Most of those were relaxed by a learned potential and then loosely by DFT, which in a few left the potential's cell as it was.", "In our tests the cohesive energies of 22 transition metals missed by 0.4 eV per atom on average, and a compound carries its elements' errors in proportion.", "The states at the Fermi level are averaged over about 0.1 eV.", "A label such as Sc1 counts that element's sites, in the structure's order.", "The formation energy is relative to hcp Sc (ferromagnetic in r²SCAN, unlike the real metal; the moments lower that metal by about 40 meV per Sc atom), ferromagnetic fcc Co (lower in r²SCAN than its usual form), fcc Rh and α-Ga.", "Our list of phases has no other structure of this formula, so none was compared.", "r²SCAN puts the magnetic metals Cr, Fe and Co too low in energy beside many of their compounds, so one that has been made can seem unstable, most of all where that element is among its competing phases. In our tests, the formation energies of CoSb, Co₂P, Zr₂Co, HfCo₂, FeGe, FeSi and Cr₃Si lay about 0.1 to 0.2 eV per atom above measured ones, but those of Pt's alloys with Cr or Fe (CrPt₃, FePt, FePt₃ and Fe₃Pt) lay about as far below.", "r²SCAN can give a metal moments that are too large, or that the real one lacks, and can choose the wrong order."], "structure": {"cell": {"a": 4.572, "c": 22.479}, "sites": [["Sc", "6c", 0, 0, 0.1209], ["Sc", "6c", 0, 0, 0.3717], ["Co", "3a", 0, 0, 0], ["Rh", "6c", 0, 0, 0.2497], ["Ga", "3b", 0, 0, 0.5]], "relaxed_in": "r²SCAN", "before_relaxation": {"source": "a calculated one from the Alexandria database", "space_group": "R-3m", "cell": {"a": 4.574, "c": 22.55}, "sites": [["Sc", "6c", 0, 0, 0.1197], ["Sc", "6c", 0, 0, 0.3711], ["Co", "3a", 0, 0, 0], ["Rh", "6c", 0, 0, 0.2499], ["Ga", "3b", 0, 0, 0.5]]}}, "values": {"formation_energy_eV_per_atom": -0.748, "energy_above_hull_meV_per_atom": 55, "cohesive_energy_eV_per_atom": 5.07, "band_gap_eV": 0.0, "states_at_fermi_level_per_eV_per_atom": 0.43, "unenhanced_sommerfeld_coefficient_mJ_per_K2_per_mol_of_atoms": 1.0, "density_g_per_cm3": 6.29, "volume_Å3_per_atom": 16.96, "magnetic_order": "antiferromagnetic", "kind_of_order_is_decided_in_this_method": true, "net_moment_μB_per_formula_unit": 0.0, "dimensions_of_bonding": 3, "is_polar": false, "nearest_neighbours_Å": {"Sc–Co": 2.72, "Sc–Rh": 2.74, "Sc–Ga": 2.83}, "neighbours": {"Sc1": "1 Co at 2.72 Å, 4 Rh (3 at 2.77 and 1 at 2.90 Å), 3 Ga at 2.83 Å and 6 Sc (3 at 3.23 and 3 at 3.35 Å)", "Sc2": "4 Rh (1 at 2.74 and 3 at 2.83 Å), 3 Co at 2.78 Å, 1 Ga at 2.88 Å and 6 Sc (3 at 3.15 and 3 at 3.23 Å)", "Co": "8 Sc (2 at 2.72 and 6 at 2.78 Å) and 6 Rh at 3.24 Å", "Rh": "8 Sc at 2.74 to 2.90 Å, 3 Ga at 3.23 Å and 3 Co at 3.24 Å", "Ga": "8 Sc (6 at 2.83 and 2 at 2.88 Å) and 6 Rh at 3.23 Å"}, "lowest_mixture_of_other_formulas": [{"formula": "ScRh", "space_group": "Pm-3m", "share_of_atoms": 0.5, "formation_energy_eV_per_atom": -1.075, "structure_is_from": "the Materials Project"}, {"formula": "Sc2CoGa", "space_group": "P4/mmm", "share_of_atoms": 0.5, "formation_energy_eV_per_atom": -0.531, "structure_is_from": "Alexandria"}], "energy_above_that_mixture_meV_per_atom": 55}, "run_times": {"relaxation_and_ground_state": ["The learned potential PET-OMat, first guess at the structure, which DFT may not use (8 atoms): 9 s on 4 vCPUs (AMD EPYC).", "r²SCAN single point, 4 runs: from 9 s (8 atoms, 64 k-points, spin-polarised) to 32 s (16 atoms, 128 k-points, spin-polarised, light settings) on 4 vCPUs (AMD EPYC), summing to 66 s.", "r²SCAN single point, 4 runs (spin-polarised): from 10 s (16 atoms, 128 k-points, light settings) to 24 s (16 atoms, 432 k-points) on 16 vCPUs (AMD EPYC), summing to 61 s.", "r²SCAN relaxation (8 atoms, 256 k-points, spin-polarised, 5 steps): 14 s on 16 vCPUs (AMD EPYC).", "r²SCAN single point with band energies (16 atoms, 432 k-points, bands at 88 k-points, spin-polarised): 41 s on 16 vCPUs (AMD EPYC).", "Together these used 36 vCPU-minutes."]}}